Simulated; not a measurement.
{"formula": "Ag2F3", "space_group": "C2/c", "property": "refractive index and optical absorption", "method": {"name": "r²SCAN by independent particles, moved to HSE06's gap, without excitons, local fields, phonons or spin–orbit coupling", "program": "dft", "known_error": "We have no test on magnets, and in our tests on 54 other crystals with direct gaps over 1.2 eV, it missed the refractive index measured below the gap by 3% on average."}, "notes": ["The onsets share the error of HSE06's gap. We have no test on such magnets, and in our tests on 44 magnetic insulators of 3d metals HSE06 missed the measured gap by 0.7 eV on average.", "The remaining notes are on the crystal's structure and ground state.", "r²SCAN can choose the wrong magnetic order, or give one to a crystal that really has none."], "caution": "Some of these results are doubtful; see the notes after them.", "values": {"refractive_index_at_long_wavelengths": 2.17, "electronic_permittivity": 4.73, "refractive_index_at_589_nm": 2.75, "refractive_index_at_589_nm_by_polarisation": {"along b": 2.34, "at 23° from c": 2.57, "at 56° from a": 3.26}, "birefringence_at_long_wavelengths": 0.439, "birefringence_at_589_nm": 0.928, "abbe_number": null, "onset_of_direct_absorption_at_1_per_μm_eV": 2.35, "onset_above_band_gap_eV": 0.09, "onset_of_direct_absorption_at_10_per_μm_eV": 2.4, "direct_absorption_at_589_nm_per_μm": 0, "efficiency_of_an_ideal_solar_cell_0.5_μm_thick_by_direct_absorption_percent": 14.7}, "structure": {"cell": {"a": 9.516, "b": 6.348, "c": 5.75, "beta": 122.71}, "sites": [["Ag", "4c", 0.25, 0.25, 0], ["Ag", "4e", 0, 0.2432, 0.25], ["F", "4e", 0, 0.864, 0.25], ["F", "8f", 0.2056, 0.4061, 0.6472]], "relaxed_in": "r²SCAN", "starting_structure": "a calculated one from the Open Quantum Materials Database"}, "ground_state": {"method": "r²SCAN", "program": "dft", "energy_above_hull_meV_per_atom": 18, "magnetic_order": "antiferromagnetic", "kind_of_order_is_decided_in_this_method": false}, "notes_on_the_results": {"notes": ["Every transition is moved up by 1.63 eV, which makes the least direct gap 2.35 eV, as in HSE06. The band gap in HSE06 is 2.26 eV, and without phonons nothing is absorbed between the two.", "The transition across r²SCAN's least direct gap is forbidden or nearly so: its Kane energy 2|p|²/m is under 0.01 eV. No transition at that point up to 3.0 eV higher has a mean Kane energy of 1 eV. But absorption is strong just above that gap, so the transition across the least direct gap doesn't describe the edge.", "The polarisations' onsets lie close together: their spread, from where one reaches 1 per μm to where all do, is 0.07 eV.", "Up to 9 eV, the mean ε₂, smoothed by 0.1 eV, has peaks of 10 at 2.6 eV, 0.93 at 4.7 eV and 1.6 at 6.4 eV.", "The mean index rises by 1.0336 from 656 to 486 nm, for an Abbe number of 1.7, which doesn't count, since the crystal absorbs at or near those wavelengths.", "Sunlight (AM1.5G) offers 9.6 mA/cm² above the band gap of 2.26 eV, of which a film 500 nm thick on a mirror, with no reflection at its front, absorbs 8.1 by direct transitions. With only the radiative loss of a perfect absorber with that gap, a film's efficiency would be 14.7%. That is as uncertain as the absorption near the edge.", "The shift exceeds the gap that it corrects, so the strength of the absorption near the edge is uncertain. Where that absorption is strong, the index is uncertain too, even at long wavelengths. In a magnet one shift for all transitions is crude, and those within an ion's own shell, which colour many such crystals, are missing.", "The remaining notes are on the crystal's structure and ground state.", "The crystal's relaxation began in space group R-3c with 10 atoms in the primitive cell, and didn't keep that symmetry.", "The magnetic order is undecided, since the states that were compared may fill their orbitals differently.", "Against the structure on which the magnetic orders were first compared, the lowest one's relaxation strains the crystal by up to 4.6% and shifts atoms by up to 0.24 Å.", "Without a U, the gap in r²SCAN of a compound with moments on an open d shell can be several times too narrow."]}, "run_times": {"this_property": ["HSE06 single point with band energies (20 atoms, 30 k-points, bands at 9 k-points, spin-polarised): 68 s on 16 vCPUs (AMD EPYC).", "r²SCAN single point with independent-particle optics (20 atoms, 320 k-points, 180 bands, k·p interpolation between the k-points, spin-polarised): 2.3 min on 16 vCPUs (AMD EPYC).", "r²SCAN single point with independent-particle optics (20 atoms, 320 k-points, 1 k-point for the optics, 27 empty bands, spin-polarised): 95 s on 16 vCPUs (AMD EPYC).", "Together these used 81 vCPU-minutes."]}}